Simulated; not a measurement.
{"material": "amorphous SiO₂/largely crystalline HfO₂ with an oxide layer of 50% B and 50% V", "family": "dipole layers between amorphous silica and largely crystalline hafnia", "design": {"dopant": "B", "codopant": "V", "share": 50}, "added_cations_1e14_per_cm2": {"B": 3.63, "V": 3.63}, "method": "Learned potentials made this structure. NEP89 quenched the two films, and PET-MAD relaxed them, and then, with every mass set to 25 u, melted the middle of the stack at 5000 K, held it at 3200 K for 4.5 ps, cooled it to 1400 K in 9 ps and then to 100 K, and relaxed it. r²SCAN at 500 eV (PAW, Γ point, dipole correction) then relaxed it for up to 12 steps, towards 0.12 eV/Å. Atoms tagged 0 stayed where the potentials put them, and those tagged 2 moved as one body. The undoped stacks' and crystalline oxides' values were calculated beforehand in the DFT code, with the same PAW files. A threshold shift is the vacuum step of a blank, which is the same stack with a layer of HfO₂, less this stack's.", "check_against_measurements": "This method missed its check: for six elements, differences between mean shifts were 0.32 V off, where 0.25 was allowed and predicting no change gives 0.44. That supports a large change's direction, and not its size. The other quantities are unchecked. No measured shift was compared for B. No measured shift was compared for V.", "limits": "There is no silicon channel, gate metal or fixed charge, and the layer was put at the interface by hand. The potentials have no explicit long-range electrostatics. PET-MAD's energies favour large dipoles more than r²SCAN's do, so it probably exaggerates differences between layers. The slab's free faces can set its gap. The melt's height is fixed by an assumed volume for each oxide, which the added thickness mostly repeats.", "note": "This is one small glass. Its step scatters from glass to glass by 0.6 to 1.2 V, depending on the layer, so only the mean of many is a prediction. A state's shares are as the DFT code divides it among the atoms, and another division would give other shares.", "zero_of_the_shifts": "The blank only adds HfO₂ to HfO₂, which should shift nothing, yet its vacuum step lies 0.26 ± 0.05 V from that of the stack with no layer, for an unknown cause. So the zero of these shifts is unsure by about that much, and those from the blank were mostly more negative than the measured ones. This layer's mean shift is negative from the blank and positive from the stack with no layer, so the calculation doesn't show which way it moves a threshold.", "threshold_shift_of_all_cells_V": {"mean": -0.164, "standard_error": 0.074, "cells": 119, "mean_from_the_stack_with_no_layer": 0.111}, "r2SCAN": {"vacuum_step_hafnia_less_silica_eV": -1.977, "slab_gap_eV": 1.977, "highest_filled_state_shares": {"O": 0.94, "Si": 0.06, "Hf": 0.0, "B": 0.0, "V": 0.0}, "lowest_empty_state_shares": {"O": 0.26, "Si": 0.01, "Hf": 0.01, "B": 0.02, "V": 0.69}, "threshold_shift_V": 0.477, "largest_force_left_eV_per_angstrom": 0.114, "dopants": {"B": {"effective_coordination_number": 2.97, "oxygen_bond_angstrom": 1.367, "share_of_its_oxygens_on_Si": 0.36, "share_of_its_oxygens_on_Hf": 0.27}, "V": {"effective_coordination_number": 3.94, "oxygen_bond_angstrom": 1.72, "share_of_its_oxygens_on_Si": 0.24, "share_of_its_oxygens_on_Hf": 0.53}}, "Si_O_Si_bridges": 41, "oxygens_on_one_Si": 13, "O_O_bonds": 0}, "structure_from_the_learned_potentials": {"cell_angstrom": [10.5, 10.5, 29.0], "elements": "O Si O O O O Si O O O Si O O O Si O O Si O Si O Si O O O Si O Si Si O Si Si O O O O Si O O O O O Si O O O O O Si Si Si Si O O O O O O O O Si O O Si Si Si O O Si O Si O O Hf O Hf Hf Hf Hf O Hf O Hf Hf O O Hf O Hf O Hf O Hf O O Hf O O O Hf O Hf O O O O O O O O O O Hf O O O O O O O O O O O Hf Hf Hf O Hf O O Hf O O O O Hf O Hf O Hf O O O O O O O O O B V O O O O V O V V O O O O B B B O", "tags": "010100001001101001000101011101000010001111011110110101011011111010010011112211221221121212112222111112212221122121222111122212211112121112222121111111111111111111111111", "positions_angstrom": [[2.121, 7.28, 5.115], [6.618, 9.276, 9.655], [10.264, 1.556, 7.85], [10.121, 0.444, 14.047], [2.691, 8.242, 7.604], [8.355, 8.876, 6.669], [4.831, 10.38, 5.999], [0.05, 10.174, 5.889], [4.368, 0.55, 12.289], [6.27, 8.581, 8.237], [0.687, 0.964, 6.626], [0.929, 7.705, 12.32], [1.393, 2.467, 9.836], [10.127, 7.461, 5.486], [2.124, 7.67, 11.221], [0.096, 8.623, 7.902], [5.405, 4.219, 6.265], [6.063, 4.712, 9.666], [1.073, 3.748, 7.455], [0.381, 2.865, 8.609], [3.674, 9.359, 5.42], [9.602, 4.481, 10.851], [3.021, 3.514, 5.592], [7.716, 8.278, 10.394], [0.8, 4.905, 5.131], [8.026, 2.548, 12.746], [8.427, 3.776, 11.745], [5.521, 1.058, 13.317], [0.868, 6.426, 5.699], [9.456, 6.125, 10.913], [1.425, 3.586, 5.879], [3.498, 0.993, 8.221], [4.831, 1.484, 5.524], [4.603, 10.494, 7.591], [7.109, 1.794, 7.181], [6.742, 6.724, 6.508], [9.913, 8.779, 6.44], [4.023, 2.496, 7.823], [3.529, 0.699, 9.805], [3.054, 3.795, 11.433], [7.03, 0.394, 9.552], [4.397, 5.107, 13.406], [6.857, 8.356, 6.751], [5.242, 4.924, 11.008], [3.144, 6.481, 11.578], [9.712, 3.762, 9.371], [7.357, 5.649, 9.858], [1.055, 6.288, 7.317], [3.91, 5.087, 11.87], [7.938, 6.737, 10.898], [1.317, 7.613, 8.207], [2.071, 8.255, 16.668], [0.813, 2.128, 5.476], [0.52, 4.241, 11.58], [2.126, 0.716, 7.369], [8.595, 5.569, 15.02], [6.371, 10.311, 13.911], [6.137, 9.443, 5.755], [6.457, 3.115, 9.484], [1.48, 7.356, 9.774], [4.006, 10.173, 10.985], [1.487, 2.028, 12.566], [7.576, 0.78, 16.358], [5.452, 5.758, 6.878], [6.886, 1.767, 8.682], [3.242, 7.932, 6.087], [4.287, 6.706, 6.271], [5.291, 9.282, 10.561], [4.372, 2.923, 6.28], [5.309, 5.519, 8.485], [1.626, 3.081, 11.34], [7.382, 6.587, 12.453], [4.841, 1.838, 14.583], [6.644, 9.704, 15.762], [2.515, 3.431, 21.864], [4.266, 4.845, 22.35], [2.712, 8.494, 19.798], [9.463, 3.594, 19.409], [4.265, 10.092, 22.363], [6.02, 5.957, 22.07], [6.043, 8.581, 19.736], [9.514, 3.427, 21.868], [0.765, 4.843, 22.35], [4.145, 5.878, 17.555], [0.856, 9.63, 20.238], [2.515, 0.705, 22.067], [0.664, 0.397, 18.646], [4.264, 8.718, 23.835], [9.073, 3.727, 15.891], [7.761, 3.47, 23.823], [4.785, 0.85, 18.403], [9.435, 7.861, 13.534], [9.516, 2.176, 23.452], [2.514, 8.679, 21.88], [4.262, 3.473, 23.821], [0.766, 10.091, 22.363], [2.096, 9.338, 17.959], [9.658, 1.589, 19.417], [0.723, 4.426, 20.134], [9.174, 8.386, 19.853], [10.319, 4.543, 17.691], [7.767, 4.843, 22.353], [0.765, 6.277, 23.881], [4.425, 7.488, 19.129], [4.266, 1.034, 23.88], [6.012, 3.433, 21.866], [6.013, 8.68, 21.88], [1.858, 1.876, 18.914], [5.745, 4.882, 18.098], [0.766, 1.033, 23.882], [0.768, 3.472, 23.821], [8.937, 1.276, 12.203], [2.516, 7.424, 23.459], [4.242, 4.752, 20.294], [7.771, 6.277, 23.884], [9.515, 0.7, 22.072], [6.017, 0.705, 22.07], [7.515, 7.35, 19.68], [2.195, 1.234, 15.126], [7.788, 4.351, 20.17], [4.256, 2.337, 19.653], [9.517, 5.955, 22.066], [9.513, 8.676, 21.878], [4.265, 6.278, 23.879], [5.891, 3.701, 19.644], [7.764, 10.09, 22.365], [6.016, 2.181, 23.45], [10.467, 0.733, 16.739], [2.613, 3.549, 19.705], [7.724, 9.913, 20.271], [4.785, 0.028, 16.215], [2.516, 2.182, 23.449], [6.479, 1.755, 18.999], [2.514, 5.957, 22.065], [1.797, 6.834, 19.536], [8.455, 2.91, 17.635], [8.07, 0.785, 18.253], [7.766, 1.032, 23.885], [9.517, 7.423, 23.459], [0.766, 8.718, 23.835], [6.017, 7.426, 23.461], [4.269, 9.972, 20.056], [7.761, 8.717, 23.837], [2.534, 4.848, 18.128], [9.413, 9.635, 18.367], [2.753, 3.81, 14.432], [1.257, 9.023, 15.486], [6.316, 9.744, 18.072], [1.043, 6.984, 16.999], [3.512, 7.619, 16.536], [3.84, 4.673, 14.575], [10.302, 10.055, 15.526], [9.888, 6.637, 19.075], [4.276, 2.136, 16.929], [6.48, 2.099, 12.513], [4.255, 5.107, 15.755], [0.746, 5.942, 18.354], [8.932, 9.195, 15.773], [8.074, 6.888, 14.061], [1.647, 2.494, 14.327], [0.264, 3.132, 15.17], [6.956, 7.722, 14.981], [8.206, 2.929, 14.301], [10.031, 9.645, 12.086], [9.671, 0.289, 12.748], [4.558, 1.371, 15.842], [10.329, 8.411, 12.624], [2.819, 9.123, 11.266]]}, "structure_after_r2SCAN": {"cell_angstrom": [10.5, 10.5, 29.0], "elements": "O Si O O O O Si O O O Si O O O Si O O Si O Si O Si O O O Si O Si Si O Si Si O O O O Si O O O O O Si O O O O O Si Si Si Si O O O O O O O O Si O O Si Si Si O O Si O Si O O Hf O Hf Hf Hf Hf O Hf O Hf Hf O O Hf O Hf O Hf O Hf O O Hf O O O Hf O Hf O O O O O O O O O O Hf O O O O O O O O O O O Hf Hf Hf O Hf O O Hf O O O O Hf O Hf O Hf O O O O O O O O O B V O O O O V O V V O O O O B B B O", "tags": "010100001001101001000101011101000010001111011110110101011011111010010011112211221221121212112222111112212221122121222111122212211112121112222121111111111111111111111111", "positions_angstrom": [[2.121, 7.28, 5.115], [6.655, 9.292, 9.631], [10.264, 1.556, 7.85], [10.249, 0.396, 13.828], [2.691, 8.242, 7.604], [8.355, 8.876, 6.669], [4.831, 10.38, 5.999], [0.05, 10.174, 5.889], [4.382, 0.574, 12.253], [6.27, 8.581, 8.237], [0.687, 0.964, 6.626], [1.034, 7.642, 12.312], [1.418, 2.476, 9.809], [10.127, 7.461, 5.486], [2.201, 7.653, 11.183], [0.096, 8.623, 7.902], [5.405, 4.219, 6.265], [6.14, 4.697, 9.599], [1.073, 3.748, 7.455], [0.381, 2.865, 8.609], [3.674, 9.359, 5.42], [9.667, 4.506, 10.816], [3.021, 3.514, 5.592], [7.751, 8.284, 10.35], [0.8, 4.905, 5.131], [8.124, 2.464, 12.593], [8.512, 3.761, 11.688], [5.6, 1.069, 13.2], [0.868, 6.426, 5.699], [9.489, 6.143, 10.875], [1.425, 3.586, 5.879], [3.498, 0.993, 8.221], [4.831, 1.484, 5.524], [4.603, 10.494, 7.591], [7.176, 1.748, 7.099], [6.742, 6.724, 6.508], [9.913, 8.779, 6.44], [4.023, 2.496, 7.823], [3.532, 0.707, 9.799], [3.135, 3.833, 11.332], [7.095, 0.394, 9.491], [4.505, 5.15, 13.317], [6.857, 8.356, 6.751], [5.378, 4.872, 10.976], [3.284, 6.5, 11.461], [9.734, 3.783, 9.346], [7.429, 5.653, 9.742], [1.055, 6.288, 7.317], [4.023, 5.098, 11.785], [7.968, 6.736, 10.809], [1.317, 7.613, 8.207], [2.181, 8.207, 16.448], [0.813, 2.128, 5.476], [0.6, 4.292, 11.522], [2.126, 0.716, 7.369], [8.602, 5.492, 14.852], [6.44, 10.312, 13.776], [6.137, 9.443, 5.755], [6.553, 3.116, 9.378], [1.49, 7.35, 9.768], [4.033, 10.183, 10.96], [1.58, 2.078, 12.502], [7.71, 0.753, 16.169], [5.452, 5.758, 6.878], [6.966, 1.751, 8.599], [3.242, 7.932, 6.087], [4.287, 6.706, 6.271], [5.339, 9.324, 10.549], [4.372, 2.923, 6.28], [5.309, 5.519, 8.485], [1.703, 3.13, 11.278], [7.371, 6.561, 12.348], [4.978, 1.906, 14.456], [6.722, 9.702, 15.618], [2.632, 3.414, 21.631], [4.382, 4.828, 22.117], [2.828, 8.47, 19.574], [9.576, 3.574, 19.208], [4.382, 10.075, 22.13], [6.136, 5.94, 21.837], [6.176, 8.572, 19.515], [9.63, 3.41, 21.635], [0.882, 4.825, 22.117], [4.258, 5.85, 17.438], [0.966, 9.599, 20.008], [2.631, 0.688, 21.834], [0.798, 0.373, 18.408], [4.38, 8.701, 23.602], [9.129, 3.67, 15.712], [7.878, 3.452, 23.59], [4.862, 0.851, 18.226], [9.475, 7.775, 13.408], [9.632, 2.159, 23.219], [2.631, 8.662, 21.647], [4.378, 3.456, 23.588], [0.883, 10.073, 22.13], [2.199, 9.282, 17.739], [9.822, 1.57, 19.194], [0.852, 4.395, 19.905], [9.309, 8.373, 19.62], [10.407, 4.522, 17.489], [7.884, 4.826, 22.12], [0.881, 6.26, 23.648], [4.566, 7.483, 18.924], [4.382, 1.017, 23.647], [6.129, 3.415, 21.633], [6.129, 8.663, 21.647], [2.078, 1.778, 18.667], [5.896, 4.876, 17.909], [0.882, 1.015, 23.649], [0.884, 3.454, 23.588], [9.026, 1.207, 12.001], [2.632, 7.406, 23.226], [4.343, 4.744, 20.041], [7.887, 6.259, 23.651], [9.632, 0.682, 21.839], [6.134, 0.688, 21.837], [7.644, 7.35, 19.423], [2.337, 1.25, 15.027], [7.908, 4.339, 19.96], [4.396, 2.316, 19.524], [9.633, 5.938, 21.833], [9.63, 8.659, 21.646], [4.382, 6.261, 23.646], [6.022, 3.671, 19.424], [7.88, 10.073, 22.132], [6.132, 2.163, 23.218], [10.572, 0.721, 16.524], [2.736, 3.498, 19.471], [7.846, 9.911, 20.036], [4.879, 0.086, 16.062], [2.633, 2.164, 23.216], [6.58, 1.73, 18.776], [2.63, 5.94, 21.832], [1.992, 6.784, 19.269], [8.548, 2.88, 17.473], [8.191, 0.769, 18.062], [7.882, 1.014, 23.652], [9.633, 7.406, 23.226], [0.882, 8.701, 23.602], [6.134, 7.409, 23.228], [4.381, 9.946, 19.86], [7.877, 8.7, 23.604], [2.626, 4.769, 17.883], [9.534, 9.612, 18.136], [2.86, 3.857, 14.338], [1.376, 8.994, 15.278], [6.418, 9.723, 17.851], [1.138, 6.941, 16.776], [3.618, 7.558, 16.341], [3.967, 4.686, 14.48], [10.419, 10.027, 15.315], [10.057, 6.631, 18.899], [4.385, 2.196, 16.794], [6.573, 2.053, 12.347], [4.432, 5.061, 15.659], [0.871, 5.895, 18.131], [9.047, 9.184, 15.564], [8.096, 6.841, 13.932], [1.779, 2.523, 14.25], [0.363, 3.141, 15.041], [7.025, 7.706, 14.878], [8.328, 2.773, 14.159], [10.073, 9.528, 11.932], [9.755, 0.209, 12.551], [4.669, 1.437, 15.705], [10.394, 8.321, 12.52], [2.86, 9.12, 11.235]]}, "run_times": ["melt and quench of 2 cells with the learned potential PET-MAD, 64 runs (168 atoms): 3,073 to 8,856 s each on 4 vCPUs (AMD EPYC, Intel Xeon).", "r²SCAN relaxation, 128 runs (168 atoms): 133 to 904 s each on 16 vCPUs (AMD EPYC, Intel Xeon).", "HSE06 single point, 4 runs (168 atoms): 426 to 1,150 s each on 16 vCPUs (AMD EPYC, Intel Xeon)."]}